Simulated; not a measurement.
{"formula": "Pt3AlB", "space_group": "R-3c", "property": "orbital make-up of the electronic states", "method": {"name": "r²SCAN, with Löwdin's projections of the states", "program": "our DFT code", "known_error": "In our tests on 61 crystals, our DFT code and VASP agreed within 0.05 eV on a centre and 1 point on a share nine times in ten, but another choice of orbitals often changes a share by 10 to 60% of itself, and typically moves a centre by 0.1 eV, or by 0.3 for an early metal's d and 0.7 for a metal's p."}, "notes": ["Our DFT code projects the states on free atoms' orbitals, made orthogonal by Löwdin's method, and our own script averages over energy, so counts and shares are approximate.", "A shell's centre is the mean energy of the middle 80% of its filled states, over all its element's atoms, and its marks are the means around their 10% and 90% points. Its count includes its share of the bonds, so a formally empty shell has one too.", "Energies are from the Fermi level, and states are counted down to −12 eV, or −17 for Al 3p and B 2p. A shell may have gaps between its marks, so its centre is a mean and needn't be a level. Weight in a distant band can pull a mark far out, and the centre too.", "Densities of states are of both spins, and are converged to about 5%, except beside narrow peaks and in dips. Those at the Fermi level are averaged over about 0.1 eV, so beside a steep edge they take in its tail.", "The rest of the states lies in shells that aren't named, such as most elements' outer s, or in no orbital, as between the atoms. Most metals' empty p shells aren't projected on, so their neighbours' counts and shares take in part of that weight.", "These states are calculated without spin–orbit coupling, which would split Pt 5d."], "structure": {"cell": {"a": 6.412, "c": 11.482}, "sites": [["Pt", "18e", 0.3851, 0, 0.25], ["Al", "6a", 0, 0, 0.25], ["B", "6b", 0, 0, 0]], "relaxed_in": "r²SCAN", "starting_structure": "a calculated one from the Open Quantum Materials Database"}, "values": {"filled_shells": {"Pt 5d": {"electrons_per_atom": 8.9, "centre_eV": -4.31, "lower_mark_eV": -7.0, "upper_mark_eV": -2.1}, "Al 3p": {"electrons_per_atom": 2.1, "centre_eV": -5.04, "lower_mark_eV": -9.0, "upper_mark_eV": -1.6}, "B 2p": {"electrons_per_atom": 2.5, "centre_eV": -5.59, "lower_mark_eV": -8.4, "upper_mark_eV": -1.8}}, "states_at_the_fermi_level_per_eV_per_atom": 0.14, "mean_states_per_eV_per_atom_in_ranges_from_the_fermi_level": {"−1.5 to 0 eV": 0.18, "−0.3 to 0 eV": 0.14, "0 to 0.3 eV": 0.15, "0 to 1.5 eV": 0.33}, "shares_at_the_fermi_level_percent": {"Pt 5d": 45, "Al 3p": 15, "B 2p": 14, "the rest": 26}, "states_at_the_fermi_level_per_eV_per_atom_of_its_element": {"Pt 5d": 0.11, "Al 3p": 0.1, "B 2p": 0.1}}, "ground_state": {"method": "r²SCAN", "program": "our DFT code", "energy_above_hull_meV_per_atom": 6, "magnetic_order": "none"}, "notes_on_the_results": {"notes": ["Within 1.5 eV of the Fermi level the density of states, per eV and atom and averaged over about 0.1 eV, is highest (0.47) at +0.95 eV. Within 1.5 eV of the Fermi level it is lowest (0.14) at −0.10 eV.", "The remaining notes are on the crystal's structure and ground state.", "The crystal's relaxation began in space group R-3 with 10 atoms in the primitive cell, and ended within 0.03 Å of the higher symmetry of space group R-3c."]}, "run_times": {"this_property": ["Our DFT code, r²SCAN single point with density of states (10 atoms, 7×7×7 k-mesh, 13×13×13 k-mesh for the density of states): 14 s on 16 vCPUs (AMD EPYC)."]}}